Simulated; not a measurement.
{"formula": "CuGaCl4", "space_group": "P-42c", "property": "spin–orbit splittings at the band edges", "method": {"name": "r²SCAN with spin–orbit coupling", "program": "dft", "known_error": "In our tests on 11 semiconductors with no atom heavier than tellurium, r²SCAN's split-off energies were typically 5% under the measured ones (in Carrier and Wei, arXiv:cond-mat/0403409), while its gaps are usually too narrow, and its spin splittings have had only one test against measurement (Sakano et al., arXiv:1205.3005)."}, "notes": ["The bands, and so the gap, were made self-consistent with spin–orbit coupling, with no atom moved.", "The remaining notes are on the crystal's structure and ground state.", "r²SCAN puts Cu's and Ag's filled d levels too high, so such a compound's gap is typically 1 to 2 eV too narrow, and can close."], "structure": {"cell": {"a": 5.43, "c": 10.141}, "sites": [["Cu", "2e", 0, 0, 0], ["Ga", "2b", 0.5, 0, 0.25], ["Cl", "8n", 0.2358, 0.2665, 0.6261]], "relaxed_in": "r²SCAN", "starting_structure": "a measured one from the Crystallography Open Database"}, "values": {"r²SCAN_gap_without_the_coupling_eV": 2.32, "r²SCAN_gap_with_the_coupling_eV": 2.27, "valence_top_at": "M", "conduction_bottom_at": "Γ", "valence_spin_splitting_meV": 0, "valence_spin_splitting_coefficient_α_eV_Å": "under 0.05", "conduction_spin_splitting_meV": 0, "conduction_spin_splitting_coefficient_α_eV_Å": "under 0.05"}, "ground_state": {"method": "r²SCAN", "program": "dft", "energy_above_hull_meV_per_atom": 0, "magnetic_order": "none"}, "notes_on_the_results": {"notes": ["Without the coupling, the valence edge at M has three levels within 91 meV. With it, the second pair of levels there lies 103 meV lower than the first, and the third 139 meV lower. The closest fit to one threefold level has a split-off energy of 85 meV, with the reverse of the coupling's sign in p orbitals. That doesn't count as a value, since without the coupling another level lies only 69 meV beyond them, and may be among those pairs.", "Without the coupling, the conduction edge isn't a threefold level that lies clear of the other bands, so it gets no split-off energy.", "Spins at the valence edge: the band's two branches lie within 1 meV of each other. Near M they have no splitting that is linear in k, or one with a coefficient under 0.05 eV Å. The fit gives about 0.011, which is too small to be resolved here.", "Spins at the conduction edge: the band's two branches lie within 1 meV of each other. Near Γ they have no splitting that is linear in k, or one with a coefficient under 0.05 eV Å."]}, "run_times": {"this_property": ["r²SCAN+SOC single point with band energies (12 atoms, 36 k-points, with a search for the band edges over many further k-points): 42 s on 16 vCPUs (AMD EPYC)."]}}